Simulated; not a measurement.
{"formula": "CsGeIBr2", "space_group": "P4/mmm", "property": "effective masses", "method": {"name": "r²SCAN+rVV10 without spin–orbit coupling or phonons, as the bare bands' conductivity masses, averaged over each edge's carriers at 300 K", "program": "The DFT code and BoltzTraP2 26.3.1"}, "notes": ["A carrier's mass is the harmonic mean over directions.", "The distance to the next band is the least at one k-point, among the states within 0.1 eV of the edge.", "Spin–orbit coupling on its heavy atoms can change the masses markedly."], "caution": "Some of these results are doubtful; see the notes after them.", "structure": {"cell": {"a": 5.521, "c": 5.847}, "sites": [["Cs", "1a", 0, 0, 0], ["Ge", "1d", 0.5, 0.5, 0.5], ["I", "1c", 0.5, 0.5, 0], ["Br", "2e", 0, 0.5, 0.5]], "relaxed_in": "r²SCAN+rVV10", "starting_structure": "a calculated one from the Alexandria database"}, "values": {"electron_mass_mₑ": 0.11, "electron_masses_by_direction_mₑ": {"in the ab plane": 1.0, "along c": 0.04}, "electron_density_of_states_mass_mₑ": 0.32, "effective_density_of_conduction_states_at_300_K_per_cm3": 4.6e+18, "conduction_bottom_at": "A", "distance_to_the_next_conduction_band_eV": 0.15, "hole_mass_mₑ": 0.055, "hole_masses_by_direction_mₑ": {"in the ab plane": 0.074, "along c": 0.037}, "hole_density_of_states_mass_mₑ": 0.052, "effective_density_of_valence_states_at_300_K_per_cm3": 3e+17, "valence_top_at": "A", "distance_to_the_next_valence_band_eV": 1.79}, "ground_state": {"method": "r²SCAN+rVV10", "program": "dft", "energy_above_hull_meV_per_atom": 20, "magnetic_order": "none"}, "notes_on_the_results": {"notes": ["The gap of these bands, 0.39 eV, is well under HSE06's, 0.68, so a light band's mass is probably too light.", "The remaining notes are on the crystal's structure and ground state.", "In r²SCAN+rVV10, a gap as narrow as this crystal's is often half the real one, or less."], "on_the_method": {"known_error": "These bands' gap is far from HSE06's, which our tests don't cover, and a light band's mass can then be off by a factor of two or more."}}, "run_times": {"this_property": ["r²SCAN+rVV10 single point with band energies, 2 runs (5 atoms, 48 k-points): 9 s (bands at 42 k-points) and 17 s (bands at 126 k-points) on 4 vCPUs (Intel Xeon).", "r²SCAN+rVV10 single point with band energies, 4 runs (5 atoms, 48 k-points): from 6 s (bands at 246 k-points) to 10 s (bands at 249 k-points) on 16 vCPUs (Intel Xeon), summing to 30 s.", "BoltzTraP2, band interpolation and Boltzmann transport (5 atoms, 4 bands, 639 irreducible k-points): 15 s on 4 vCPUs (Intel Xeon).", "Together these used 11 vCPU-minutes."]}}